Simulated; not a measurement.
{"formula": "ScHfAu", "space_group": "P4mm", "property": "relaxed structure and formation energy", "method": {"name": "r²SCAN", "program": "our DFT code", "known_error": "On alloys and other crystals with few anions or none in our tests, it missed measured formation enthalpies by 0.05 eV per atom and volumes by 1.5% on average. Its competing phases and elements may have used any of our builds. Put on one zero, their energies agreed within 0.13 meV per atom in nine of ten, but about one magnetic run in fifty ended in another state."}, "notes": ["A learned potential took the relaxation's first steps, and DFT finished it. No distortion of lower symmetry was looked for, except any that an order of spins or orbitals brings, so the crystal may be unstable against one.", "The values with spin–orbit coupling rest on a further run, with no atom moved and the spins started along c. All the others leave it out. In our tests on six compounds, our DFT code and VASP differed by 0.01 eV per atom on average in the coupling's effect on the formation energy.", "The hull is built from a list of measured and predicted phases of these elements, in the same method. Most of those were relaxed by a learned potential and then loosely by DFT, which in a few left the potential's cell as it was.", "In our tests the cohesive energies of 22 transition metals missed by 0.4 eV per atom on average, and a compound carries its elements' errors in proportion.", "The states at the Fermi level are averaged over about 0.1 eV.", "A label such as Sc1 counts that element's sites, in the structure's order.", "The formation energy is relative to hcp Sc (ferromagnetic in r²SCAN, unlike the real metal; the moments lower that metal by about 40 meV per Sc atom), hcp Hf and fcc Au.", "Our list of phases has no other structure of this formula, so none was compared."], "caution": "Some of these results are doubtful; see the notes after them.", "structure": {"cell": {"a": 3.303, "c": 11.324}, "sites": [["Sc", "1a", 0, 0, 0], ["Sc", "1a", 0, 0, 0.3073], ["Hf", "1a", 0, 0, 0.6217], ["Hf", "1b", 0.5, 0.5, 0.7996], ["Au", "1b", 0.5, 0.5, 0.1515], ["Au", "1b", 0.5, 0.5, 0.4675]], "relaxed_in": "r²SCAN", "before_relaxation": {"source": "a calculated one from the Alexandria database", "space_group": "P4mm", "cell": {"a": 3.313, "c": 11.338}, "sites": [["Sc", "1a", 0, 0, 0], ["Sc", "1a", 0, 0, 0.3118], ["Hf", "1a", 0, 0, 0.6283], ["Hf", "1b", 0.5, 0.5, 0.8064], ["Au", "1b", 0.5, 0.5, 0.1547], ["Au", "1b", 0.5, 0.5, 0.4728]]}}, "values": {"formation_energy_eV_per_atom": -0.51, "energy_above_hull_meV_per_atom": 78, "cohesive_energy_eV_per_atom": 5.11, "band_gap_eV": 0.0, "states_at_fermi_level_per_eV_per_atom": 0.7, "unenhanced_sommerfeld_coefficient_mJ_per_K2_per_mol_of_atoms": 1.66, "density_g_per_cm3": 11.3, "volume_Å3_per_atom": 20.59, "magnetic_order": "antiferromagnetic", "kind_of_order_is_decided_in_this_method": false, "net_moment_μB_per_formula_unit": 0.0, "formation_energy_with_spin_orbit_eV_per_atom": -0.532, "band_gap_with_spin_orbit_eV": 0.0, "states_at_fermi_level_with_spin_orbit_per_eV_per_atom": 0.74, "dimensions_of_bonding": 3, "is_polar": true, "nearest_neighbours_Å": {"Sc–Au": 2.9, "Hf–Au": 2.92, "Hf–Hf": 3.08}, "neighbours": {"Sc1": "4 Au at 2.90 Å, 4 Hf at 3.26 Å and 5 Sc (4 at 3.30 and 1 at 3.48 Å)", "Sc2": "8 Au (4 at 2.93 and 4 at 2.96 Å), 5 Sc (4 at 3.30 and 1 at 3.48 Å) and 1 Hf at 3.56 Å", "Hf1": "4 Au at 2.92 Å, 8 Hf (4 at 3.08 and 4 at 3.30 Å) and 1 Sc at 3.56 Å", "Hf2": "8 Hf (4 at 3.08 and 4 at 3.30 Å) and 4 Sc at 3.26 Å", "Au1": "8 Sc (4 at 2.90 and 4 at 2.93 Å) and 4 Au at 3.30 Å", "Au2": "4 Hf at 2.92 Å, 4 Sc at 2.96 Å and 4 Au at 3.30 Å"}, "lowest_mixture_of_other_formulas": [{"formula": "Hf2Au", "space_group": "I4/mmm", "share_of_atoms": 0.5, "formation_energy_eV_per_atom": -0.461, "structure_is_from": "the Materials Project"}, {"formula": "Sc2Au", "space_group": "Pnma", "share_of_atoms": 0.5, "formation_energy_eV_per_atom": -0.715, "structure_is_from": "the Materials Project"}], "energy_above_that_mixture_meV_per_atom": 78}, "notes_on_the_results": {"notes": ["The magnetic order is undecided, since the lowest states are too close to rank with confidence. DFT often gives a metal weak moments that the real one lacks, so this one's may not be real."]}, "run_times": {"relaxation_and_ground_state": ["The learned potential PET-MAD, first guess at the structure, which DFT may not use (6 atoms): 13 s on 4 vCPUs (Intel Xeon).", "Our DFT code, r²SCAN single point, 9 runs: from 10 s (6 atoms, 256 k-points, light settings) to 2.0 min (12 atoms, 128 k-points, spin-polarised, light settings) on 4 vCPUs, summing to 6.0 min.", "Our DFT code, r²SCAN single point, 3 runs (spin-polarised): from 42 s (12 atoms, 128 k-points, light settings) to 58 s (24 atoms, 64 k-points, light settings) on 16 vCPUs, summing to 2.4 min.", "Our DFT code, r²SCAN relaxation (6 atoms, 288 k-points, spin-polarised, 5 steps): 17 s on 16 vCPUs (AMD EPYC).", "Our DFT code, r²SCAN single point with band energies (12 atoms, 484 k-points, bands at 100 k-points, spin-polarised): 63 s on 16 vCPUs (AMD EPYC).", "Our DFT code, r²SCAN single point with density of states (12 atoms, 98 k-points, 784-point k-mesh for the density of states, spin-polarised): 38 s on 16 vCPUs (AMD EPYC).", "Our DFT code, r²SCAN+SOC single point with density of states (12 atoms, 98 k-points, 784-point k-mesh for the density of states): 77 s on 16 vCPUs (AMD EPYC).", "Together these used 1.9 vCPU-hours."]}}